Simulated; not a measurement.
{"formula": "Zr4Rh3Ir", "space_group": "I4/mmm", "property": "orbital make-up of the electronic states", "method": {"name": "r²SCAN, with Löwdin's projections of the states", "program": "our DFT code", "known_error": "In our tests on 61 crystals, our DFT code and VASP agreed within 0.05 eV on a centre and 1 point on a share nine times in ten, but another choice of orbitals often changes a share by 10 to 60% of itself, and typically moves a centre by 0.1 eV, or by 0.3 for an early metal's d and 0.7 for a metal's p."}, "notes": ["Our DFT code projects the states on free atoms' orbitals, made orthogonal by Löwdin's method, and our own script averages over energy, so counts and shares are approximate.", "A shell's centre is the mean energy of the middle 80% of its filled states, over all its element's atoms, and its marks are the means around their 10% and 90% points. Its count includes its share of the bonds, so a formally empty shell has one too.", "Energies are from the Fermi level, and states are counted down to −12 eV, or −17 for Zr 4d. A shell may have gaps between its marks, so its centre is a mean and needn't be a level. Weight in a distant band can pull a mark far out, and the centre too.", "Densities of states are of both spins, and are converged to about 5%, except beside narrow peaks and in dips. Those at the Fermi level are averaged over about 0.1 eV, so beside a steep edge they take in its tail.", "The rest of the states lies in shells that aren't named, such as most elements' outer s, or in no orbital, as between the atoms. Most metals' empty p shells aren't projected on, so their neighbours' counts and shares take in part of that weight.", "These states are calculated without spin–orbit coupling, which would split Ir 5d."], "values": {"filled_shells": {"Zr 4d": {"electrons_per_atom": 2.9, "centre_eV": -3.15, "lower_mark_eV": -4.9, "upper_mark_eV": -0.5}, "Rh 4d": {"electrons_per_atom": 8.3, "centre_eV": -3.2, "lower_mark_eV": -4.6, "upper_mark_eV": -1.5}, "Ir 5d": {"electrons_per_atom": 8.0, "centre_eV": -3.61, "lower_mark_eV": -4.8, "upper_mark_eV": -1.9}}, "states_at_the_fermi_level_per_eV_per_atom": 0.83, "mean_states_per_eV_per_atom_in_ranges_from_the_fermi_level": {"−1.5 to 0 eV": 0.49, "−0.3 to 0 eV": 0.84, "0 to 0.3 eV": 0.91, "0 to 1.5 eV": 1.21}, "shares_at_the_fermi_level_percent": {"Zr 4d": 49, "Rh 4d": 30, "Ir 5d": 8, "the rest": 13}, "states_at_the_fermi_level_per_eV_per_atom_of_its_element": {"Zr 4d": 0.81, "Rh 4d": 0.66, "Ir 5d": 0.52}}, "structure": {"cell": {"a": 4.614, "c": 13.333}, "sites": [["Zr", "8g", 0, 0.5, 0.1247], ["Rh", "2a", 0, 0, 0], ["Rh", "4e", 0, 0, 0.2415], ["Ir", "2b", 0, 0, 0.5]], "relaxed_in": "r²SCAN", "starting_structure": "a calculated one from the Alexandria database"}, "ground_state": {"method": "r²SCAN", "program": "our DFT code", "energy_above_hull_meV_per_atom": 84, "magnetic_order": "none"}, "notes_on_the_results": {"notes": ["Within 1.5 eV of the Fermi level the density of states, per eV and atom and averaged over about 0.1 eV, is highest (1.45) at the upper end of that range. Within 1.5 eV of the Fermi level it is lowest (0.26) at −1.10 eV."]}, "run_times": {"this_property": ["Our DFT code, r²SCAN single point with density of states (8 atoms, 8×8×8 k-mesh, 15×15×15 k-mesh for the density of states): 15 s on 16 vCPUs (AMD EPYC)."]}}